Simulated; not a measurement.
{"formula": "Fe2Rh", "space_group": "P4/mmm", "property": "magnetic ground state among collinear orders", "method": {"name": "r²SCAN", "program": "dft", "known_error": "On metals of V to Ni other than oxides and halides in our tests, it told rightly whether a magnet has a net moment or is an antiferromagnet in 82 of 96, made strong magnets' net moments 14% too large on average, and gave moments to 13 of 22 that have no magnetic order. Its competing phases and elements may have used any of our builds. Put on one zero, their energies agreed within 0.13 meV per atom in nine of ten, but about one magnetic run in fifty ended in another state."}, "notes": ["The moments are spins alone, and a site's is that within a sphere whose radius is about 0.4 of its atom's shortest bond.", "A label such as Fe1 counts that element's sites, in the structure's order.", "Moments that are too large can reverse the polarisation's sign, as they do in iron.", "r²SCAN puts the magnetic metals Cr, Fe and Co too low in energy beside many of their compounds, so one that has been made can seem unstable, most of all where that element is among its competing phases.", "In our tests r²SCAN made most magnetic metals' net moments too large, a few by over half. A weak moment can be several times too large, and even a large one may not be real."], "caution": "Some of these results are doubtful; see the notes after them.", "values": {"magnetic_order": "ferromagnetic", "kind_of_order_is_decided_in_this_method": true, "net_moment_μB_per_formula_unit": 7.03, "magnetisation_T": 2.13, "site_moments_μB": {"Fe1": 3.43, "Fe2": 2.76, "Fe3": 3.17, "Rh": 1.04}, "spin_polarisation_at_fermi_level_percent": -39, "list_of_orders": [{"order": "parallel spins", "energy_meV_per_magnetic_atom": 0}, {"order": "spins opposed in none of the Fe2–Fe3 pairs at 2.50 Å, none of the Fe3–Fe3 pairs at 2.77 Å and all of the Fe1–Fe3 pairs at 3.05 Å", "energy_meV_per_magnetic_atom": 102}, {"order": "spins opposed in half of the Fe2–Fe3 pairs at 2.50 Å, none of the Fe3–Fe3 pairs at 2.77 Å and none of the Fe1–Fe3 pairs at 3.05 Å", "energy_meV_per_magnetic_atom": 266}, {"order": "spins opposed in all of the Fe2–Fe3 pairs at 2.50 Å, none of the Fe3–Fe3 pairs at 2.77 Å and none of the Fe1–Fe3 pairs at 3.05 Å", "energy_meV_per_magnetic_atom": 450}]}, "structure": {"cell": {"a": 2.946, "c": 8.873}, "sites": [["Fe", "1a", 0, 0, 0], ["Fe", "1d", 0.5, 0.5, 0.5], ["Fe", "2g", 0, 0, 0.3438], ["Rh", "2h", 0.5, 0.5, 0.1702]], "relaxed_in": "r²SCAN", "starting_structure": "a calculated one from the Alexandria database"}, "ground_state": {"method": "r²SCAN", "program": "dft", "energy_above_hull_meV_per_atom": 3}, "notes_on_the_results": {"notes": ["By their coarse meshes of k-points, the list's energies can be several meV off.", "The polarisation is averaged over about 0.1 eV, and is negative since it favours the minority spin.", "This is the lowest state found from 16 collinear starts. The list's distances and energies, per Fe, are from rougher runs with fewer k-points, on the structure relaxed from parallel spins. With the two compared states relaxed and with the full k-points, the best other state lies 101 meV per Fe higher. The list leaves out further states, from +290 up.", "The ground state leaves out spin–orbit coupling, which is strong on Rh, and can change or remove the moments, and with them the order and any gap."]}}